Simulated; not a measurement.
{"formula": "Tm", "space_group": "P6_3/mmc", "property": "relaxed structure and ground state", "method": {"name": "PBEsol", "program": "our DFT code", "in_general": "The crystal is relaxed with density functional theory in our DFT code, a plane-wave PAW code, using PBEsol, a GGA functional, with spin. DFT starts from a learned potential's guess (PET-MAD or PET-OMat) where that lies near the starting structure, and from the starting structure too where the guess goes far. A few collinear magnetic orders are tried wherever a moment survives, and the relaxation keeps the starting symmetry unless such an order lowers it. All this is at 0 K, for perfectly ordered crystals, without zero-point energy, spin–orbit coupling, a Hubbard U or long-range dispersion forces.", "caveats": ["Holding 4f in the core can leave false steps in formation energy against La and Lu, which keep it in the valence. We haven't measured them in PBEsol. A frozen 4f shell overstates the lanthanides' contraction. In our r²SCAN tests against measured cells, insulators' volumes were typically 2% too large with Pr or Nd and 1 to 2% too small with Dy to Tm, against 0.5% too large with Y, La or Lu.", "Our PAW files hold the 4f electrons of Tm in the core, as those of a trivalent ion, so its 4f moments and levels are left out unless a method treats that shell by name."]}, "notes": ["Tm is calculated as trivalent, with its 4f electrons held in the core, so their moment and levels are left out. Its PAW file is pslibrary's, regenerated by Quantum ESPRESSO 7.5's atomic code with an added f projector that was set by agreement with VASP.", "Holding 4f in the core can leave false steps in formation energy against La and Lu, which keep it in the valence. We haven't measured them in PBEsol. A frozen 4f shell overstates the lanthanides' contraction. In our r²SCAN tests against measured cells, insulators' volumes were typically 2% too large with Pr or Nd and 1 to 2% too small with Dy to Tm, against 0.5% too large with Y, La or Lu."], "structure": {"cell": {"a": 3.499, "c": 5.421}, "sites": [["Tm", "2c", "1/3", "2/3", 0.25]], "relaxed_in": "PBEsol", "starting_structure": "a measured one from the Crystallography Open Database", "before_relaxation": {"space_group": "P6_3/mmc", "cell": {"a": 3.543, "c": 5.571}, "sites": [["Tm", "2c", "1/3", "2/3", 0.25]]}}, "values": {"volume_Å3_per_atom": 28.73, "density_g_per_cm3": 9.76, "formation_energy_eV_per_atom": 0.0, "band_gap_eV": 0.0, "magnetic_order_without_4f_moments": "none"}, "measured": ["Measured at an unlisted temperature: a = 3.543 Å and c = 5.571 Å (Harris and Raynor, Journal of the Less-Common Metals 17, 336, 1969; COD 1540058). The relaxed volume is 5.1% smaller."], "notes_on_the_results": {"notes": ["Relaxed Tm: space group P6_3/mmc, 2 atoms in the primitive cell, 28.73 Å³ per atom, 9.76 g/cm³", "Neighbours: Tm has 12 Tm (6 at 3.38 and 6 at 3.50 Å) [anticuboctahedron].", "Formation energy: 0.000 eV per atom, from hcp Tm (space group P6_3/mmc).", "Magnetism: no moments. No lower state came from starting with parallel or opposed spins. Tm's 4f moment is left out, since its 4f electrons are held in the core.", "Band gap (PBEsol): none, so it is a metal. The density of states at the Fermi level, averaged over about 0.1 eV, is 1.60 per eV per atom."]}, "run_times": {"this_calculation": ["Our DFT code, PBEsol single point, 6 runs: from 2 s (2 atoms, 196 k-points, spin-polarised) to 15 s (4 atoms, 576 k-points, spin-polarised, light settings) on 4 vCPUs (AMD EPYC), summing to 43 s.", "Our DFT code, PBEsol relaxation, 2 runs (2 atoms, 6 steps): 11 s (1,764 k-points) and 15 s (4,332 k-points) on 4 vCPUs (AMD EPYC).", "Our DFT code, PBEsol single point with band energies (2 atoms, 968 k-points, bands at 300 k-points): 3 s on 4 vCPUs (AMD EPYC).", "Together these used 4.8 vCPU-minutes."]}}